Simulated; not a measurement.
{"formula": "CsSnI3", "space_group": "Pnma", "property": "relaxed structure and ground state", "method": {"name": "PBE0", "program": "dft", "in_general": "The crystal is relaxed with density functional theory in a plane-wave PAW code, using PBE0, a hybrid functional with a quarter of exact exchange, with spin. DFT starts from a learned potential's guess (PET-MAD or PET-OMat) where that lies near the starting structure, and from the starting structure too where the guess goes far. A few collinear magnetic orders are tried wherever a moment survives, and the relaxation keeps the starting symmetry unless such an order lowers it. All this is at 0 K, for perfectly ordered crystals, without zero-point energy, spin–orbit coupling, a Hubbard U or long-range dispersion forces. Here r²SCAN relaxes each crystal first and searches its magnetic orders. PBE0 then relaxes it again on a coarser k-mesh, and its energy is corrected to the usual mesh by the change that r²SCAN shows between the two. In HSE06, where we tested it, that leaves an error of about 2 meV per atom in an insulator, and up to 20 in a metal. Where both functionals give a crystal no moments and a gap of over 0.15 eV, and r²SCAN shows that the coarser mesh displaces its structure, that is corrected in the same way.", "caveats": ["Here k is in the reciprocal axes of the conventional cell. PBE0 is meant for wide gaps. In our tests, those that it put under 5 eV were 0.5 eV too wide on average, though ZnO's and AgCl's were a little too narrow.", "Spin–orbit coupling, which is left out, may narrow this gap. In our tests on 207 iodides, pooled over methods from PBE and r²SCAN to hybrids and G₀W₀, it took 0.2 eV off the gap in the median, and up to 0.5.", "Two forms have this group. This is the yellow one, and the black perovskite is calculated apart."]}, "values": {"volume_Å3_per_atom": 46.2, "density_g_per_cm3": 4.55, "formation_energy_eV_per_atom": -1.04, "band_gap_eV": 3.36, "least_direct_gap_eV": 3.47, "magnetic_order": "none"}, "structure": {"cell": {"a": 10.758, "b": 4.786, "c": 17.947}, "sites": [["Cs", "4c", 0.0797, 0.25, 0.1704], ["Sn", "4c", 0.3405, 0.25, 0.9389], ["I", "4c", 0.2091, 0.25, 0.7919], ["I", "4c", 0.3327, 0.25, 0.4993], ["I", "4c", 0.4772, 0.25, 0.1134]], "relaxed_in": "PBE0", "starting_structure": "a measured one from the Crystallography Open Database", "before_relaxation": {"space_group": "Pnma", "cell": {"a": 10.349, "b": 4.763, "c": 17.684}, "sites": [["Cs", "4c", 0.0862, 0.25, 0.1696], ["Sn", "4c", 0.343, 0.25, 0.937], ["I", "4c", 0.204, 0.25, 0.7913], ["I", "4c", 0.3334, 0.25, 0.4993], ["I", "4c", 0.4694, 0.25, 0.1182]]}}, "measured": ["Measured at 300 K: a = 10.349 Å, b = 4.763 Å and c = 17.684 Å (Chung et al., Journal of the American Chemical Society, 2012; COD 4117956). The relaxed volume is 6.0% larger. In the measured cell, the relaxed fractional coordinates put every atom within 0.12 Å of its measured place."], "notes_on_the_results": {"notes": ["Relaxed CsSnI₃: space group Pnma, 20 atoms in the primitive cell, 46.20 Å³ per atom, 4.55 g/cm³", "Neighbours: Cs has 9 I at 3.96 to 4.40 Å. Sn has 6 I at 2.99 to 3.46 Å [SnI₆ octahedron, uneven bonds, angles 84 to 96°]. I1 has 1 Sn at 2.99 Å and 4 Cs (2 at 3.96 and 2 at 3.98 Å). I2 has 2 Sn at 3.22 Å (96° apart) and 3 Cs (2 at 4.01 and 1 at 4.04 Å). I3 has 3 Sn (2 at 3.23 and 1 at 3.46 Å) and 2 Cs at 4.03 and 4.40 Å.", "Formation energy: −1.040 eV per atom, from bcc Cs (space group Im-3m), grey Sn (space group Fd-3m) and solid I₂ (space group Cmce).", "Magnetism: no moments.", "r²SCAN had relaxed the crystal to 45.45 Å³ per atom.", "Band gap (PBE0): 3.36 eV, indirect, from a point near k = (0, 0.2, 0) to the zone-boundary point k = (0.5, 0, 0.5). The least direct gap is 3.47 eV, at a point near k = (0.39, 0, 0). Spin–orbit coupling, which is left out, may narrow this gap. In our tests on 207 iodides, pooled over methods from PBE and r²SCAN to hybrids and G₀W₀, it took 0.2 eV off the gap in the median, and up to 0.5. On this structure r²SCAN's gap is 2.35 eV, and its least direct gap is 2.45 eV. Here k is in the reciprocal axes of the conventional cell. PBE0 is meant for wide gaps. In our tests, those that it put under 5 eV were 0.5 eV too wide on average, though ZnO's and AgCl's were a little too narrow."]}, "run_times": {"this_calculation": ["r²SCAN single point, 2 runs (20 atoms): 20 s (8 k-points) and 85 s (12 k-points, spin-polarised) on 4 vCPUs (Intel Xeon).", "r²SCAN single point (20 atoms, 48 k-points): 19 s on 16 vCPUs (Intel Xeon).", "r²SCAN relaxation, 2 runs (20 atoms): 18 s (48 k-points, 2 steps) and 26 s (12 k-points, 7 steps) on 16 vCPUs (Intel Xeon).", "PBE0 relaxation (20 atoms, 8 k-points, 6 steps): 1.9 min on 32 vCPUs (AMD EPYC).", "r²SCAN single point with band energies, 3 runs (20 atoms, 12 k-points): from 26 s (bands at 24 k-points) to 39 s (bands at 35 k-points) on 16 vCPUs (Intel Xeon), summing to 92 s.", "PBE0 single point with band energies (20 atoms, 8 k-points, bands at 4 k-points): 55 s on 32 vCPUs (Intel Xeon).", "Together these used 2.3 vCPU-hours."]}}